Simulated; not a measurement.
{"formula": "BaGeP", "space_group": "P2_1/m", "property": "orbital make-up of the electronic states", "method": {"name": "r²SCAN+rVV10, with Löwdin's projections of the states", "program": "our DFT code", "known_error": "In our tests on 61 crystals, our DFT code and VASP agreed within 0.05 eV on a centre and 1 point on a share nine times in ten, but another choice of orbitals often changes a share by 10 to 60% of itself, and typically moves a centre by 0.1 eV, or by 0.3 for an early metal's d and 0.7 for a metal's p."}, "notes": ["Our DFT code projects the states on free atoms' orbitals, made orthogonal by Löwdin's method, and our own script averages over energy, so counts and shares are approximate.", "A shell's centre is the mean energy of the middle 80% of its filled states, over all its element's atoms, and its marks are the means around their 10% and 90% points. Its count includes its share of the bonds, so a formally empty shell has one too.", "Energies are from the Fermi level, and states are counted down to −17 eV. A shell may have gaps between its marks, so its centre is a mean and needn't be a level. Weight in a distant band can pull a mark far out, and the centre too.", "Densities of states are of both spins, and are converged to about 5%, except beside narrow peaks and in dips. Those at the Fermi level are averaged over about 0.1 eV, so beside a steep edge they take in its tail.", "The rest of the states lies in shells that aren't named, such as most elements' outer s, or in no orbital, as between the atoms. Most metals' empty p shells aren't projected on, so their neighbours' counts and shares take in part of that weight.", "The empty d shell of Ba is projected on for the shares, and not for the counts.", "The d shell of Ba is wide enough to take in part of the neighbours' states, so its weight at the Fermi level can be too high.", "These states are calculated without spin–orbit coupling, which would split Ba 5p."], "structure": {"cell": {"a": 4.661, "b": 4.549, "c": 8.603, "beta": 103.2}, "sites": [["Ba", "2e", 0.1661, 0.25, 0.2888], ["Ge", "2e", 0.4035, 0.25, 0.9335], ["P", "2e", 0.3265, 0.25, 0.669]], "relaxed_in": "r²SCAN+rVV10", "starting_structure": "a calculated one from the Alexandria database"}, "values": {"filled_shells": {"Ba 5p": {"electrons_per_atom": 6.0, "centre_eV": -13.15, "lower_mark_eV": -13.5, "upper_mark_eV": -12.2}, "Ge 4s": {"electrons_per_atom": 1.5, "centre_eV": -8.65, "lower_mark_eV": -11.6, "upper_mark_eV": -3.5}, "Ge 4p": {"electrons_per_atom": 2.8, "centre_eV": null, "lower_mark_eV": null, "upper_mark_eV": -0.9}, "P 3p": {"electrons_per_atom": 4.3, "centre_eV": -1.93, "lower_mark_eV": -5.2, "upper_mark_eV": -0.6}}, "states_at_the_fermi_level_per_eV_per_atom": 0.4, "mean_states_per_eV_per_atom_in_ranges_from_the_fermi_level": {"−1.5 to 0 eV": 0.55, "−0.3 to 0 eV": 0.49, "0 to 0.3 eV": 0.3, "0 to 1.5 eV": 0.26}, "shares_at_the_fermi_level_percent": {"P 3p": 42, "Ge 4p": 31, "Ba 5d": 18, "Ge 4s": 5, "the rest": 4}, "states_at_the_fermi_level_per_eV_per_atom_of_its_element": {"Ba 5d": 0.22, "Ge 4s": 0.057, "Ge 4p": 0.38, "P 3p": 0.51}}, "ground_state": {"method": "r²SCAN+rVV10", "program": "our DFT code", "energy_above_hull_meV_per_atom": 64, "magnetic_order": "none"}, "notes_on_the_results": {"notes": ["Part of Ge 4p lies far down, among the s bands, which pull its lower mark down to −9.3 eV, and can pull its centre too, which comes out at −3.40 eV, so neither is given as a value.", "Within 1.5 eV of the Fermi level the density of states, per eV and atom and averaged over about 0.1 eV, is highest (1.19) at −1.45 eV. It stays above half of that from −1.73 to −1.12 eV, which reaches beyond those 1.5 eV. Within 1.5 eV of the Fermi level it is lowest (0.22) at +0.65 eV."]}, "run_times": {"this_property": ["Our DFT code, r²SCAN+rVV10 single point with density of states, 2 runs (6 atoms, 320 k-points, 1,800-point k-mesh for the density of states): 30 to 35 s each on 16 vCPUs (Intel Xeon).", "Of these, the runs added for the analysis of the shells (methods run: r²SCAN+rVV10) used 9.3 vCPU-minutes.", "Of these, the runs added for the analysis of the Fermi level (methods run: r²SCAN+rVV10) used 8.0 vCPU-minutes.", "A calculation may also rest on runs that weren't added for it."]}}